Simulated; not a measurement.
{"material": "amorphous Ge₁₉Te₅₄Se₂₇", "family": "selector and phase-change alloys", "design": {"base": "Te", "second": "Ge", "second_percent": 19, "third": "Se", "third_percent": 27, "fourth": null, "fourth_percent": 0}, "nominal_atomic_percent": {"Ge": 19.0, "Se": 27.0, "Te": 54.0}, "method": "One cell of this glass, which learned potentials quenched from the melt and DFT then relaxed. One cell's values scatter about the glass's. The melts were cooled under a load, which was chosen to bring six trial glasses near their measured densities. So fast a quench leaves more disorder than a real glass has, and the composition may really crystallise or unmix. VASP then calculated the cells in r²SCAN+rVV10 at one k-point, without spin. A cell counts as relaxed if no force is over 0.15 eV/Å. A learned potential proposes how the ions follow a strain or a field, and directions in which it slides are pinned. That can leave one cell's modulus a fifth too high. The moduli are Voigt's averages, an upper bound. Neighbours are counted within 0.4 Å of the sum of their covalent radii but not across four-membered rings, and their means are over the atoms. The mean bond length averages each kind of bond's median. The formation energy is from the elements' crystals and molecules, whose runs had their own cutoff and k-meshes, with no correction. The electrons' responses are plain r²SCAN's. The spectrum is of independent electrons on a finer mesh, with the empty bands raised by HSE06's shift. Tauc's line is fitted where α is 100,000 to 400,000 per cm. The index is at 1550 nm, from that spectrum alone. The index leaves out the defects' absorption, below the Tauc gap or under 0.25 eV in r²SCAN. A nearly gapless cell's index can be a fifth from the others'.", "check_against_measurements": {"summary": "Against measurements on chalcogenide films and glasses, this method's mean error, and its root-mean-square error in a change, were: density 3% low and 4% (32 cases, and 1 with no value); Young's modulus 14% low and 20% (32 cases); index 7% high and 11% (18 cases); dielectric constant κ 4% high and 24% (8 cases, and 2 with no value); Tauc gap 22% low and 29% (27 cases). Over amorphous materials of all sorts, they were 1% high and 2% for 50 bond lengths, and 1% high and 13% for 53 coordination numbers. Between like materials the Tauc gap did no better than predicting no change. There were too few cases to judge dielectric constant κ. No formation energy or thermal conductivity was compared.", "properties": {"density": {"bar": "met", "least_change_taken_as_resolved": "10%"}, "Young's modulus": {"bar": "missed, with an error in a change of 20%, against a bar of 13% and 44% for predicting no change", "least_change_taken_as_resolved": "22%"}, "refractive index": {"bar": "missed, with an error in a change of 11%, against a bar of 3.5% and 22% for predicting no change", "least_change_taken_as_resolved": "13%"}, "mean bond length": {"bar": "missed, with an error in a change of 2.7% among films, against a bar of 2% and 22% for predicting no change", "least_change_taken_as_resolved": "4%"}, "mean coordination number": {"bar": "missed, with an error in a change of 13% (15% among films), against a bar of 10% and 69% for predicting no change", "least_change_taken_as_resolved": "17%"}}, "failed": {"Tauc gap, between like materials": "an error in a change of 29%, against a bar of 9% and 24% for predicting no change"}}, "atoms_in_the_cell": {"Ge": 19, "Se": 27, "Te": 54}, "density_g_per_cm3": 5.024, "youngs_modulus_gpa": 16.813, "mean_coordination": 2.44, "mean_bond_length_angstrom": 2.588, "formation_energy_ev_per_atom": -0.014, "bulk_modulus_gpa": 13.347, "shear_modulus_gpa": 6.516, "failures": [], "structure_from_the_learned_potential": {"cubic_cell_side_angstrom": 15.0, "positions_angstrom": {"Ge": [[14.111, 10.252, 11.48], [4.59, 8.266, 4.429], [2.605, 2.969, 14.608], [1.545, 1.923, 7.747], [9.775, 5.816, 6.769], [11.028, 12.109, 2.577], [7.949, 7.255, 3.967], [13.276, 6.213, 7.369], [1.442, 14.37, 5.863], [6.794, 14.57, 1.67], [6.917, 0.571, 5.323], [2.869, 11.272, 5.019], [14.447, 5.7, 4.659], [13.173, 13.164, 4.529], [5.551, 2.578, 1.711], [13.432, 14.34, 1.062], [0.369, 4.262, 1.449], [9.151, 1.345, 7.39], [10.833, 13.632, 9.093]], "Se": [[11.31, 0.325, 7.476], [14.436, 1.61, 8.788], [5.108, 10.594, 4.516], [1.333, 9.753, 4.055], [9.77, 5.818, 4.362], [2.117, 8.933, 14.863], [12.986, 4.474, 1.478], [12.675, 12.089, 12.104], [1.363, 10.844, 11.931], [4.535, 0.437, 1.535], [13.263, 7.632, 5.473], [6.227, 6.941, 5.571], [0.974, 4.678, 14.179], [4.48, 7.576, 2.197], [13.39, 7.238, 9.495], [2.585, 13.42, 4.018], [13.211, 11.23, 3.087], [7.339, 14.805, 7.542], [5.23, 3.738, 3.767], [14.565, 12.96, 6.462], [11.182, 13.562, 0.703], [8.878, 2.932, 9.189], [13.797, 0.104, 3.298], [0.756, 1.634, 5.495], [11.678, 4.455, 7.292], [4.728, 4.056, 0.021], [0.241, 5.001, 6.816]], "Te": [[7.09, 13.369, 3.946], [14.74, 2.576, 11.155], [2.941, 1.446, 12.514], [10.066, 8.267, 7.498], [3.042, 14.796, 7.886], [7.588, 8.39, 13.044], [11.971, 2.9, 11.225], [0.411, 12.884, 0.1], [13.433, 9.947, 8.984], [9.713, 10.086, 12.617], [2.306, 6.301, 11.562], [3.942, 10.319, 0.942], [13.337, 13.01, 9.779], [14.14, 8.046, 12.908], [11.233, 0.658, 12.683], [2.574, 11.183, 7.661], [8.143, 11.283, 10.33], [5.188, 11.707, 8.21], [8.062, 1.855, 1.43], [13.494, 1.522, 14.662], [6.849, 0.366, 13.204], [7.627, 4.716, 7.864], [9.489, 4.888, 1.396], [2.122, 7.964, 9.39], [7.556, 13.089, 14.694], [9.124, 4.462, 13.718], [9.162, 10.449, 1.847], [5.274, 3.075, 11.869], [5.078, 2.542, 9.158], [5.092, 11.6, 12.314], [7.061, 6.544, 1.636], [2.322, 7.985, 5.679], [11.345, 5.957, 13.005], [5.43, 14.016, 11.127], [10.538, 8.115, 14.71], [10.423, 7.108, 10.05], [6.263, 9.178, 9.241], [8.896, 2.215, 4.964], [3.817, 7.76, 13.298], [9.261, 14.584, 10.909], [10.583, 13.315, 4.863], [4.439, 7.144, 8.203], [4.606, 1.817, 5.3], [3.549, 12.646, 14.387], [2.878, 4.045, 8.469], [12.759, 3.84, 3.924], [8.693, 9.718, 4.469], [1.371, 6.07, 3.013], [0.247, 14.81, 12.983], [7.644, 6.752, 10.721], [13.114, 9.127, 0.21], [1.621, 1.95, 1.785], [1.601, 13.075, 10.783], [9.583, 11.603, 7.988]]}}, "structure_relaxed_by_dft": {"cubic_cell_side_angstrom": 15.093, "positions_angstrom": {"Ge": [[14.258, 10.244, 11.457], [4.593, 8.342, 4.532], [2.644, 3.049, 14.663], [1.602, 1.977, 7.782], [9.764, 5.866, 6.827], [11.096, 12.196, 2.594], [7.964, 7.27, 3.985], [13.318, 6.294, 7.388], [1.408, 14.491, 5.9], [6.879, 14.649, 1.614], [6.948, 0.564, 5.322], [2.832, 11.38, 5.061], [14.577, 5.724, 4.705], [13.26, 13.295, 4.542], [5.685, 2.593, 1.628], [13.441, 14.439, 1.095], [0.4, 4.39, 1.438], [9.252, 1.315, 7.383], [10.898, 13.696, 9.118]], "Se": [[11.429, 0.29, 7.504], [14.676, 1.536, 8.982], [5.074, 10.695, 4.531], [1.287, 9.794, 4.193], [9.85, 5.899, 4.418], [2.093, 8.865, 15.01], [13.121, 4.744, 1.479], [12.821, 12.06, 12.166], [1.434, 10.875, 11.82], [4.639, 0.453, 1.414], [13.399, 7.703, 5.493], [6.272, 7.05, 5.668], [1.07, 4.829, 14.27], [4.474, 7.528, 2.348], [13.42, 7.305, 9.532], [2.469, 13.497, 4.009], [13.336, 11.403, 3.036], [7.409, 14.896, 7.556], [5.495, 3.728, 3.728], [14.614, 13.083, 6.508], [11.171, 13.716, 0.751], [9.022, 2.937, 9.162], [13.859, 0.16, 3.315], [0.701, 1.657, 5.564], [11.689, 4.552, 7.412], [4.771, 4.127, 0.0], [0.168, 5.002, 6.895]], "Te": [[7.14, 13.461, 3.917], [14.801, 2.713, 11.261], [2.964, 1.432, 12.62], [9.985, 8.313, 7.581], [3.1, 14.928, 7.863], [7.675, 8.648, 13.084], [12.033, 2.917, 11.341], [0.348, 12.999, 0.141], [13.531, 9.949, 8.966], [9.77, 10.302, 12.496], [2.608, 6.221, 11.607], [3.893, 10.199, 1.096], [13.379, 13.088, 9.879], [14.356, 7.996, 12.854], [11.441, 0.729, 12.928], [2.547, 11.369, 7.696], [8.03, 11.838, 10.526], [5.19, 11.729, 8.252], [8.207, 1.803, 1.371], [13.482, 1.588, 14.852], [7.008, 0.04, 13.172], [7.66, 4.644, 7.874], [9.565, 4.913, 1.433], [2.128, 7.819, 9.44], [7.607, 12.969, 14.848], [9.195, 4.544, 13.826], [9.214, 10.544, 1.844], [5.362, 2.931, 11.895], [5.118, 2.409, 9.196], [4.884, 11.463, 12.543], [7.124, 6.502, 1.658], [2.292, 8.041, 5.77], [11.439, 5.961, 13.046], [5.283, 13.904, 11.341], [10.708, 8.282, 14.566], [10.34, 7.168, 10.159], [6.091, 9.358, 9.536], [8.955, 2.18, 4.951], [3.846, 7.932, 13.337], [9.317, 14.827, 10.856], [10.661, 13.375, 4.892], [4.574, 7.304, 8.318], [4.648, 1.806, 5.149], [3.468, 12.587, 14.671], [3.016, 4.058, 8.474], [12.903, 3.917, 3.866], [8.596, 9.784, 4.419], [1.505, 6.044, 3.134], [0.264, 14.886, 13.117], [7.683, 6.782, 10.95], [13.369, 9.024, 0.095], [1.544, 2.008, 1.689], [1.581, 13.242, 10.958], [9.52, 11.648, 8.211]]}}, "run_times": ["melt and quench on a learned NEP in LAMMPS, and an anneal on PET-MAD-S 1.6, 6 runs (100 atoms): 965 to 1,364 s each on 4 vCPUs (AMD EPYC).", "r²SCAN+rVV10 relaxation in VASP, 6 runs (100 atoms): 583 to 2,249 s each on 16 vCPUs (AMD EPYC, Intel Xeon).", "r²SCAN response to a field in VASP, 2 runs (100 atoms): 1,585 to 3,193 s each on 16 vCPUs (AMD EPYC, Intel Xeon).", "r²SCAN+rVV10 force constants in VASP, 2 runs (100 atoms): 542 to 1,004 s each on 16 vCPUs (AMD EPYC).", "r²SCAN+rVV10 elastic constants in VASP, 6 runs (100 atoms): 1,296 to 2,057 s each on 16 vCPUs (AMD EPYC, Intel Xeon).", "HSE06 levels in VASP, 4 runs (100 atoms): 215 to 341 s each on 16 vCPUs (AMD EPYC).", "r²SCAN optical spectrum in VASP, 4 runs (100 atoms): 433 to 710 s each on 16 vCPUs (AMD EPYC, Intel Xeon).", "r²SCAN response to a field in VASP, with no result, 2 runs: 101 to 5,140 s each on 16 vCPUs (Intel Xeon)."]}